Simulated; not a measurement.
{"formula": "PtSbSe", "space_group": "P2_13", "property": "surface energy and work function", "of": {"face": "(1 1 0)", "termination": "Se, with Pt2SbSe at 1.19 Å beneath it as cut"}, "method": {"name": "r²SCAN on a slab", "program": "dft", "known_error": "In our r²SCAN tests, work functions were 0.2 eV too low on average and up to 0.7 (37 faces of 16 crystals), and five elements' mean surface energies within 21% of measurement; compounds' are untested."}, "notes": ["The surface stress is rough: in our test on one face of a metal, it went from 0.8 to 1.9 N/m with the mesh and the thickness.", "The cut isn't flat, but goes round some atoms.", "The cut breaks 6.9 Pt–Se (2.66 Å), 3.5 Pt–Sb (2.65 Å) and 3.5 Sb–Se (2.68 Å) bonds per nm², for the two new faces together.", "The slab is bare and stoichiometric. A learned potential (PET-OMat) chose its cut and starting positions, from which r²SCAN relaxed it. A reconstruction may have been missed, and no other thickness was tried.", "The values leave out spin–orbit coupling."], "values": {"surface_energy_J_per_m2": 0.65, "work_function_eV": 5.11, "tensile_surface_stress_averaged_over_directions_N_per_m": 2.0, "outer_atoms_move_out_from_slab_middle_A": {"Se": -0.26}}, "structure": {"cell": {"a": 6.39}, "sites": [["Pt", "4a", 0.0002, 0.0002, 0.0002], ["Sb", "4a", 0.6234, 0.6234, 0.6234], ["Se", "4a", 0.3815, 0.3815, 0.3815]], "relaxed_in": "r²SCAN", "starting_structure": "a calculated one from the Materials Project", "slab": {"atoms": 36, "thickness_A": 13.6, "surface_cell": {"a": 6.39, "b": 9.04, "gamma": 90.0}}}, "ground_state": {"method": "r²SCAN", "program": "dft", "energy_above_hull_meV_per_atom": 22, "magnetic_order": "none"}, "notes_on_the_results": {"notes": ["Another cut of this face gives 0.67 J/m²."]}, "run_times": {"this_property": ["The learned potential PET-OMat, first guess at the structure, which DFT may not use (12 atoms): 8 s on 4 vCPUs (AMD EPYC).", "The learned potential PET-OMat, screening and relaxations of candidate slabs, 3 runs (at most 112 atoms): from 74 s (1 face) to 2.8 min (8 faces) on 16 vCPUs (AMD EPYC), summing to 5.5 min.", "r²SCAN relaxation in a fixed cell, 5 runs (cell with vacuum): from 39 s (36 atoms, 16 k-points, 6 steps) to 5.9 min (72 atoms, 12 k-points, 7 steps) on 16 vCPUs (AMD EPYC), summing to 10 min.", "r²SCAN single point, 8 runs: from 23 s (12 atoms, 891 k-points) to 3.8 min (72 atoms, 24 k-points, cell with vacuum) on 16 vCPUs (AMD EPYC), summing to 11 min.", "r²SCAN single point (12 atoms, 648 k-points): 71 s on 4 vCPUs (AMD EPYC).", "Together these used 7.1 vCPU-hours.", "These runs were for 5 cuts of its faces together."]}}